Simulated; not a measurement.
{"formula": "AgSnO(AsO4)", "space_group": "C2/c", "property": "point defect", "of": {"defect": "As vacancy"}, "method": {"name": "DD-RSH-CAM supercell at one k-point, with the atoms held where r²SCAN left them after a search in PBEsol, and corrected for its size", "program": "VASP 6.6.1, with our DFT code for the band gap and the permittivities, and pydefect 0.10.1 for the correction"}, "notes": ["Charges from +1 to −5 were calculated, in a supercell of 80 atoms whose images lie 10.4 Å apart. There, at one mean-value k-point, away from Γ, VASP relaxed 49 defect structures with PBEsol, and then, with r²SCAN, the best at each charge that the defect held. A relaxation stops, often at its first step in the second functional, once it is predicted to gain under 4 meV more in the first or 8 meV in the second, and that gain is counted. One that runs out of steps may have up to 50 meV left. The size correction (after Kumagai and Oba) uses a static permittivity of 9.2 to 11.6 by axis.", "VASP then ran DD-RSH-CAM on seven of the defect's structures and on the perfect cell, with the atoms held. Those are the states that were stable in r²SCAN or might become so, and the hybrid hasn't tested any other charge. The valence-band top is the perfect cell's highest level, moved by r²SCAN's step from its k-point to the true top, and the gap of 4.0 eV is DD-RSH-CAM's by our DFT code. These values leave out spin–orbit coupling, which narrows the ground state's gap by 0.05 eV. DD-RSH-CAM's share of exact exchange falls from 100% at short range to 26% at long range, which is the inverse of the crystal's electronic permittivity, and is half way between at 0.3 Å.", "The remaining notes are on the crystal's structure and ground state.", "r²SCAN puts Cu's and Ag's filled d levels too high, so such a compound's gap is typically 0.8 to 1.5 eV too narrow, and can close."], "caution": "Some of these results are doubtful; see the notes after them.", "values": {"stable_charges": null, "transition_levels": null}, "structure": {"cell": {"a": 6.998, "b": 9.05, "c": 7.32, "beta": 114.95}, "sites": [["Ag", "4e", 0, 0.3321, 0.25], ["Sn", "4a", 0, 0, 0], ["As", "4e", 0, 0.6819, 0.25], ["O", "4e", 0, 0.0788, 0.25], ["O", "8f", 0.1032, 0.2114, 0.6235], ["O", "8f", 0.1838, 0.4315, 0.9159]], "relaxed_in": "r²SCAN", "starting_structure": "a calculated one from the Alexandria database"}, "ground_state": {"method": "r²SCAN", "program": "our DFT code", "energy_above_hull_meV_per_atom": 2, "magnetic_order": "none"}, "notes_on_the_results": {"notes": ["Its levels in DD-RSH-CAM aren't settled, since not every run finished soundly.", "Counting from the valence-band top, the study from r²SCAN's energies, in HSE06's gap of 2.3 eV, has (+1/0) at 0.40 eV; (0/−2) at 0.97 eV. That puts (+1/0) 1.89 eV and (0/−2) 1.33 eV below HSE06's conduction-band bottom.", "These further numbers aren't settled. By DD-RSH-CAM's own states, at 0, −1, −2, −3, −4 and −5, (0/−2) lies 1.71 eV below the conduction-band bottom, (−2/−3) lies 0.77 eV below the conduction-band bottom and (−3/−4) lies 0.77 eV below the conduction-band bottom."], "on_the_method": {"known_error": "This sort of defect wasn't checked systematically, but donors' levels deeper than 0.1 eV were 0.4 eV from measured ones on average, and anion vacancies' 0.2 eV."}}, "run_times": {"this_property": ["Our DFT code, r²SCAN DFPT permittivity and Born charges with their ground state (16 atoms, 120 k-points, further k-points of its own for the field's response): 76 s on 16 vCPUs (AMD EPYC).", "Our DFT code, RPA@r²SCAN dielectric matrix at one q-point with its ground state (16 atoms, 3 k-points, 877 empty bands, 150 eV screening cutoff): 27 s on 16 vCPUs (Intel Xeon).", "Our DFT code, DD-RSH-CAM single point (16 atoms, 84 k-points): 3.6 min on 16 vCPUs (Intel Xeon).", "Our DFT code, DD-RSH-CAM's screened stand-in single point with band energies (16 atoms, 84 k-points, bands at 2 k-points): 3.0 min on 16 vCPUs (Intel Xeon).", "Our DFT code, r²SCAN single point (16 atoms, 45 k-points): 6 s on 4 vCPUs (AMD EPYC).", "Our DFT code, HSE06 single point with band energies (16 atoms, 84 k-points, bands at 2 k-points): 1.9 min on 16 vCPUs (AMD EPYC).", "Our DFT code, r²SCAN single point with band energies (16 atoms, 100 k-points, bands at 4 k-points): 13 s on 4 vCPUs (AMD EPYC).", "Our DFT code, r²SCAN DFPT Γ-point phonons, permittivity and Born charges with their ground state (16 atoms, 120 k-points, further k-points of its own for the field's response): 1.8 min on 16 vCPUs (AMD EPYC).", "pydefect, finite-size charge corrections, 65 runs: 1 to 4 s each on 4 vCPUs, summing to 2.6 min.", "Its runs, timed or not, include those on the perfect crystal, and the semilocal search for the defect's structures."]}}